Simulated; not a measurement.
{"formula": "SrHfSb2", "space_group": "R3m", "property": "relaxed structure and formation energy", "method": {"name": "r²SCAN+rVV10", "program": "dft"}, "notes": ["A learned potential took the relaxation's first steps, and DFT finished it. No distortion of lower symmetry was looked for, except any that an order of spins or orbitals brings, so the crystal may be unstable against one.", "The values with spin–orbit coupling rest on a further run, with no atom moved. All the others leave it out.", "The hull is built from a list of measured and predicted phases of these elements, in the same method. Most of those were relaxed by a learned potential and then loosely by DFT, which in a few left the potential's cell as it was.", "In our tests the cohesive energies of 22 transition metals missed by 0.4 eV per atom on average, and a compound carries its elements' errors in proportion.", "The states at the Fermi level are averaged over about 0.1 eV.", "A label such as Sb1 counts that element's sites, in the structure's order.", "The formation energy is relative to fcc Sr (ferromagnetic in r²SCAN+rVV10, unlike the real metal; the moments lower that metal by about 8 meV per Sr atom), hcp Hf and rhombohedral Sb."], "structure": {"cell": {"a": 4.243, "c": 23.065}, "sites": [["Sr", "3a", 0, 0, 0], ["Hf", "3a", 0, 0, 0.17], ["Sb", "3a", 0, 0, 0.5718], ["Sb", "3a", 0, 0, 0.7652]], "relaxed_in": "r²SCAN+rVV10", "before_relaxation": {"source": "a calculated one from the Alexandria database", "space_group": "R3m", "cell": {"a": 4.277, "c": 23.127}, "sites": [["Sr", "3a", 0, 0, 0], ["Hf", "3a", 0, 0, 0.1701], ["Sb", "3a", 0, 0, 0.5717], ["Sb", "3a", 0, 0, 0.7655]]}}, "values": {"formation_energy_eV_per_atom": -0.876, "energy_above_hull_meV_per_atom": 53, "cohesive_energy_eV_per_atom": 4.43, "band_gap_eV": 0.0, "states_at_fermi_level_per_eV_per_atom": 0.21, "unenhanced_sommerfeld_coefficient_mJ_per_K2_per_mol_of_atoms": 0.5, "density_g_per_cm3": 7.06, "volume_Å3_per_atom": 29.97, "magnetic_order": "none", "formation_energy_with_spin_orbit_eV_per_atom": -0.88, "band_gap_with_spin_orbit_eV": 0.0, "states_at_fermi_level_with_spin_orbit_per_eV_per_atom": 0.21, "dimensions_of_bonding": 3, "is_polar": true, "nearest_neighbours_Å": {"Hf–Sb": 2.92, "Sr–Sb": 3.28}, "neighbours": {"Sr": "6 Sb (3 at 3.28 and 3 at 3.34 Å) [trigonal prism]", "Hf": "6 Sb (3 at 2.92 and 3 at 2.95 Å) [octahedron, angles 87 to 93°]", "Sb1": "3 Hf at 2.92 Å and 3 Sr at 3.28 Å", "Sb2": "3 Hf at 2.95 Å and 3 Sr at 3.34 Å"}, "shortest_distances_of_other_pairs_Å": {"Sr–Hf": 3.92}, "lowest_mixture_of_other_formulas": [{"formula": "HfSb", "space_group": "Cmcm", "share_of_atoms": 0.5, "formation_energy_eV_per_atom": -0.651, "structure_is_from": "the Materials Project"}, {"formula": "SrSb", "space_group": "P-62m", "share_of_atoms": 0.5, "formation_energy_eV_per_atom": -1.161, "structure_is_by_analogy": true}], "energy_above_that_mixture_meV_per_atom": 30}, "notes_on_the_results": {"notes": ["The crystal lies 53 meV per atom above another structure of this formula, one from Alexandria in space group R-3m. That structure has a formation energy of −0.929 eV per atom and 29.6 Å³ per atom, and is listed with 4 atoms in its primitive cell. On its own mesh of k-points, that structure's gap is zero in r²SCAN+rVV10.", "No moments survive from a start with parallel spins.", "Its electrons could fill whole bands, but these overlap the next by at least 0.73 eV."], "on_the_method": {"known_error": "On compounds with a large volume per atom in our tests, it missed measured formation enthalpies by 0.06 eV per atom and volumes by 1.7% on average. Its competing phases and elements may have used any of our builds. Put on one zero, their energies agreed within 0.13 meV per atom in nine of ten, but about one magnetic run in fifty ended in another state."}}, "run_times": {"relaxation_and_ground_state": ["The learned potential PET-MAD, first guess at the structure, which DFT may not use (4 atoms): 10 s on 4 vCPUs (AMD EPYC).", "r²SCAN+rVV10 single point, 3 runs (4 atoms): from 5 s (100 k-points, spin-polarised) to 7 s (338 k-points, spin-polarised, light settings) on 4 vCPUs (AMD EPYC), summing to 17 s.", "r²SCAN+rVV10 relaxation (4 atoms, 392 k-points, 6 steps): 14 s on 4 vCPUs (AMD EPYC).", "r²SCAN+rVV10 relaxation (4 atoms, 2,048 k-points, 5 steps): 46 s on 16 vCPUs (Intel Xeon).", "r²SCAN+rVV10 single point with band energies (4 atoms, 400 k-points, bands at 213 k-points): 17 s on 4 vCPUs (AMD EPYC).", "r²SCAN+rVV10 single point with density of states (4 atoms, 1,323 k-points): 16 s on 16 vCPUs (Intel Xeon).", "r²SCAN+rVV10+SOC single point with density of states (4 atoms, 1,323 k-points): 13 s on 16 vCPUs (AMD EPYC).", "Together these used 24 vCPU-minutes."]}}